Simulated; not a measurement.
{"formula": "ScZr2In", "space_group": "Cmcm", "property": "magnetic ground state among collinear orders", "method": {"name": "r²SCAN", "program": "dft", "known_error": "On metals with no moment on V to Ni or in an f shell in our tests, it told rightly whether a magnet has a net moment or is an antiferromagnet in 4 of 7, gave moments to 7 of 18 that have no magnetic order, and made weak magnets' moments several times too large. Its competing phases and elements may have used any of our builds. Put on one zero, their energies agreed within 0.13 meV per atom in nine of ten, but about one magnetic run in fifty ended in another state."}, "notes": ["The moments are spins alone, and a site's is that within a sphere whose radius is about 0.4 of its atom's shortest bond."], "caution": "Some of these results are doubtful; see the notes after them.", "values": {"magnetic_order": "antiferromagnetic", "kind_of_order_is_decided_in_this_method": true, "net_moment_μB_per_formula_unit": 0.0, "site_moments_μB": {"Sc": [0.33, -0.33], "Zr": [0.2, -0.2]}, "list_of_orders": [{"order": "spins opposed in all of the Sc–Sc pairs at 4.64 Å (0.1 μB on Zr)", "energy_meV_per_magnetic_atom": -1.5}, {"order": "parallel spins (0.2 μB on Sc)", "energy_meV_per_magnetic_atom": 0}, {"order": "no moments", "energy_meV_per_magnetic_atom": 1.2}]}, "structure": {"cell": {"a": 6.289, "b": 11.078, "c": 5.19}, "sites": [["Sc", "4c", 0, 0.1739, 0.25], ["Zr", "8g", 0.2506, 0.4158, 0.25], ["In", "4c", 0, 0.6653, 0.25]], "relaxed_in": "r²SCAN", "starting_structure": "a calculated one from the Open Quantum Materials Database"}, "ground_state": {"method": "r²SCAN", "program": "dft", "energy_above_hull_meV_per_atom": 60}, "notes_on_the_results": {"notes": ["By their coarse meshes of k-points, the list's energies can be several meV off.", "Another structure of this formula, one from Alexandria in space group I4/mmm, lies 26 meV per atom below the crystal.", "Spins are parallel out to 3.14 Å, and opposed in all of the Zr–Zr pairs at 3.20 Å and in all of the Sc–Zr pairs at 3.26 Å. DFT often gives a metal weak moments that the real one lacks, so this one's may not be real.", "This is the lowest state found from 23 collinear starts. The list's distances and energies, per Sc or Zr atom, are from rougher runs with fewer k-points, on the structure relaxed from parallel spins. The order that ends lowest has 2/3 of Zr–Zr at 3.16 Å and all of Sc–Sc at 4.64 Å opposed. With the two compared states relaxed and with the full k-points, this state lies 4.1 meV per Sc or Zr atom below parallel spins."]}}